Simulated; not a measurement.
{"formula": "ScRh4", "space_group": "I4/m", "property": "Bader charges", "method": {"name": "r²SCAN, with Bader's analysis of the density", "program": "our DFT code", "known_error": "In our tests on over 100 crystals, our DFT code's and VASP's mean charges of an element differed by 0.01 e in the median, and by about 0.3 e at most, in perchlorates, where our DFT code's match a calculation with all the electrons."}, "notes": ["A Bader charge is not an oxidation state: in a salt it's usually smaller, and in an alloy it also counts how the atoms share the space.", "Our own script averages the atoms' charges, and gives any maximum of the density on a bond between two like atoms of a non-metal or metalloid to those atoms.", "Electrons between the atoms, as in an electride, count as an atom's unless the density has a maximum there."], "values": {"mean_charges_e": {"Sc": 1.59, "Rh": -0.4}, "mean_basin_volumes_Å3": {"Sc": 9.3, "Rh": 16.0}}, "structure": {"cell": {"a": 6.118, "c": 3.924}, "sites": [["Sc", "2a", 0, 0, 0], ["Rh", "8h", 0.1912, 0.4007, 0]], "relaxed_in": "r²SCAN", "starting_structure": "a calculated one from the Alexandria database"}, "ground_state": {"method": "r²SCAN", "program": "our DFT code", "energy_above_hull_meV_per_atom": 90, "magnetic_order": "none"}, "run_times": {"this_property": ["Our DFT code, r²SCAN single point with Bader charges (5 atoms, 1,215 k-points): 18 s on 4 vCPUs (Intel Xeon)."]}}